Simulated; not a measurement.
{"formula": "AgIn5S8", "space_group": "P-42m", "property": "dielectric response", "method": {"name": "r²SCAN perturbation theory for the field, and r²SCAN+rVV10 finite displacements for the vibrations, at 0 K", "program": "dft", "known_error": "In our tests against measurements, in r²SCAN, electronic permittivities over 5, in transition metals' compounds, were typically 16% too high (12 crystals), and static ones under 20 in those compounds were 13% off (10, mostly measured at room temperature)."}, "notes": ["In our tests on crystals that have gaps under 1.5 eV and no Pb or Bi, the electronic permittivity was up to 40% off.", "The indices and the reflectance, at normal incidence, hold well below the gap and above the vibrations, and the polarisability is by Clausius and Mossotti's relation. A single permittivity is a mean over directions, and the single index and the reflectance follow from the mean electronic permittivity. The principal indices are listed lowest first, and the birefringence is their spread.", "Tensors have x along a and y in the plane of a and b, and a Born tensor is that of the atom at its site's listed position, with a row for each direction of the field. An element's sites are numbered in the structure's order.", "The listed frequencies are harmonic, at Γ and transverse, with each degenerate set given once. Stability away from Γ wasn't calculated.", "The static permittivity is for a cell that keeps its shape, so it leaves out any part from a piezoelectric strain.", "The remaining notes are on the crystal's structure and ground state.", "r²SCAN+rVV10 puts Cu's and Ag's filled d levels too high, so such a compound's gap is typically 0.6 to 1.1 eV too narrow, and can close."], "caution": "Some of these results are doubtful; see the notes after them.", "structure": {"cell": {"a": 5.57, "c": 11.335}, "sites": [["Ag", "1a", 0, 0, 0], ["In", "1b", 0.5, 0.5, 0.5], ["In", "4m", 0, 0.5, 0.2463], ["S", "4n", 0.2307, 0.2307, 0.3866], ["S", "4n", 0.271, 0.271, 0.8784]], "relaxed_in": "r²SCAN+rVV10", "starting_structure": "a calculated one from the Open Quantum Materials Database"}, "values": {"static_permittivity": 10.0, "electronic_permittivity": 5.89, "ionic_permittivity": 4.14, "refractive_index": 2.43, "principal_refractive_indices": [2.426, 2.426, 2.427], "birefringence": 0.001, "reflectance_below_the_gap": 0.173, "electronic_polarisability_Å3_per_formula_unit": 52.0, "static_permittivity_tensor": [[10.6, 0, 0], [0, 10.6, 0], [0, 0, 8.83]], "electronic_permittivity_tensor": [[5.88, 0, 0], [0, 5.88, 0], [0, 0, 5.89]], "born_charges_e": [{"site": "Ag", "mean": 1.0, "tensor": [[0.92, 0, 0], [0, 0.92, 0], [0, 0, 1.18]]}, {"site": "In1", "mean": 2.83, "tensor": [[2.59, 0, 0], [0, 2.59, 0], [0, 0, 3.31]]}, {"site": "In2", "mean": 2.82, "tensor": [[3.13, -0.4, 0], [0.54, 2.92, 0], [0, 0, 2.42]]}, {"site": "S1", "mean": -2.07, "tensor": [[-2.06, 0.48, -0.4], [0.48, -2.06, -0.4], [-0.41, -0.41, -2.09]]}, {"site": "S2", "mean": -1.71, "tensor": [[-1.84, 0.76, 0.21], [0.76, -1.84, 0.21], [0.04, 0.04, -1.45]]}], "infrared_active_frequencies_cm-1": [38, 47, 51, 71, 102, 106, 111, 177, 202, 241, 242, 259, 291, 301, 304, 312, 333], "permittivity_that_each_adds": [0.51, 0.26, 0.16, 0.18, 0.24, 0.0, 0.21, 0.56, 0.02, 0.05, 0.02, 0.82, 0.43, 0.01, 0.24, 0.12, 0.33], "other_optical_frequencies_cm-1": [62, 72, 75, 199, 246, 279, 301, 308, 338, 350, 357], "highest_polar_longitudinal_frequency_cm-1": 358}, "ground_state": {"method": "r²SCAN+rVV10", "program": "dft", "energy_above_hull_meV_per_atom": 64, "magnetic_order": "none"}, "notes_on_the_results": {"notes": ["The least direct gap is only 1.18 eV in r²SCAN+rVV10, whose gaps are usually too narrow, so the electronic permittivity and the figures that grow with it may be too large. In our tests r²SCAN's ε∞ was 7% above measurement in GaAs, but 29% in Cu₂O, whose band edge has d states.", "Of the 4.14 that the ions add to the mean permittivity, 0.82 comes from the vibration at 259 cm⁻¹ (kinetic energy 82% S and 17% In), 0.56 from that at 177 cm⁻¹ (65% S, 20% Ag and 15% In) and 0.51 from that at 38 cm⁻¹ (66% Ag, 18% S and 16% In). The polar vibrations' mean frequency, weighted by what each adds and taken over inverse squares, is 79 cm⁻¹.", "The lowest optical vibration's kinetic energy is 66% Ag, 18% S and 16% In, and the highest one's 92% S.", "The remaining notes are on the crystal's structure and ground state.", "The crystal lies 64 meV per atom above another structure of this formula, one from the Materials Project in space group F-43m."]}, "run_times": {"this_property": ["r²SCAN+rVV10 finite-difference Γ-point phonons with their ground state (14 atoms, 64 k-points): 99 s on 16 vCPUs (Intel Xeon).", "r²SCAN DFPT permittivity and Born charges with their ground state (14 atoms, 64 k-points, further k-points of its own for the field's response): 53 s on 16 vCPUs (Intel Xeon).", "Together these used 41 vCPU-minutes."]}}